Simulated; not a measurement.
{"formula": "Sc4Co3", "space_group": "R-3m", "property": "orbital make-up of the electronic states", "method": {"name": "r²SCAN, with Löwdin's projections of the states", "program": "our DFT code", "known_error": "In our tests on 61 crystals, our DFT code and VASP agreed within 0.05 eV on a centre and 1 point on a share nine times in ten, but another choice of orbitals often changes a share by 10 to 60% of itself, and typically moves a centre by 0.1 eV, or by 0.3 for an early metal's d and 0.7 for a metal's p."}, "notes": ["Our DFT code projects the states on free atoms' orbitals, made orthogonal by Löwdin's method, and our own script averages over energy, so counts and shares are approximate.", "A shell's centre is the mean energy of the middle 80% of its filled states, over all its element's atoms, and its marks are the means around their 10% and 90% points. Its count includes its share of the bonds, so a formally empty shell has one too.", "Energies are from the Fermi level, and states are counted down to −12 eV, or −17 for Sc 3d. A shell may have gaps between its marks, so its centre is a mean and needn't be a level. Weight in a distant band can pull a mark far out, and the centre too.", "Densities of states are of both spins, and are converged to about 5%, except beside narrow peaks and in dips. Those at the Fermi level are averaged over about 0.1 eV, so beside a steep edge they take in its tail.", "The rest of the states lies in shells that aren't named, such as most elements' outer s, or in no orbital, as between the atoms. Most metals' empty p shells aren't projected on, so their neighbours' counts and shares take in part of that weight.", "The d shell of Sc is wide enough to take in part of the neighbours' states, so its weight in the filled states and at the Fermi level can be too high.", "The remaining notes are on the crystal's structure and ground state.", "r²SCAN puts the magnetic metals Cr, Fe and Co too low in energy beside many of their compounds, so one that has been made can seem unstable, most of all where that element is among its competing phases.", "r²SCAN can give a metal moments that are too large, or that the real one lacks, and can choose the wrong order."], "caution": "The crystal's structure or ground state is in some doubt; see the notes after the results.", "values": {"filled_shells": {"Sc 3d": {"electrons_per_atom": 2.0, "centre_eV": -1.46, "lower_mark_eV": -3.0, "upper_mark_eV": -0.3}, "Co 3d": {"electrons_per_atom": 8.0, "centre_eV": -1.54, "lower_mark_eV": -2.5, "upper_mark_eV": -0.7}}, "states_at_the_fermi_level_per_eV_per_atom": 0.35, "mean_states_per_eV_per_atom_in_ranges_from_the_fermi_level": {"−1.5 to 0 eV": 1.68, "−0.3 to 0 eV": 0.63, "0 to 0.3 eV": 0.38, "0 to 1.5 eV": 0.64}, "shares_at_the_fermi_level_percent": {"Sc 3d": 46, "Co 3d": 28, "the rest": 26}, "states_at_the_fermi_level_per_eV_per_atom_of_its_element": {"Sc 3d": 0.28, "Co 3d": 0.23}}, "structure": {"cell": {"a": 4.408, "c": 21.427}, "sites": [["Sc", "6c", 0, 0, 0.1259], ["Sc", "6c", 0, 0, 0.377], ["Co", "3a", 0, 0, 0], ["Co", "6c", 0, 0, 0.2536]], "relaxed_in": "r²SCAN", "starting_structure": "a calculated one from the Alexandria database"}, "ground_state": {"method": "r²SCAN", "program": "our DFT code", "energy_above_hull_meV_per_atom": 108, "magnetic_order": "antiferromagnetic"}, "notes_on_the_results": {"notes": ["Within 1.5 eV of the Fermi level the density of states, per eV and atom and averaged over about 0.1 eV, is highest (2.61) at −1.10 eV. It stays above half of that from −2.43 to −0.43 eV, which reaches beyond those 1.5 eV. Within 1.5 eV of the Fermi level it is lowest (0.32) at +0.10 eV.", "The remaining notes are on the crystal's structure and ground state.", "In its magnetic order, a distortion strains the crystal by up to 1.0% and shifts atoms by up to 0.02 Å, which is averaged out in the structure that is given."]}, "run_times": {"this_property": ["Our DFT code, r²SCAN single point with density of states, 2 runs (14 atoms, 200 k-points, 1,215-point k-mesh for the density of states, spin-polarised): 93 s to 2.8 min each on 16 vCPUs (AMD EPYC)."]}}